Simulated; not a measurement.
{"formula": "Ga5P3Se3", "space_group": "Pmm2", "property": "point defect", "of": {"defect": "interstitial P"}, "method": {"name": "HSE06 supercell at one k-point, with the atoms held where r²SCAN left them after a search in PBEsol, and corrected for its size", "program": "VASP 6.6.1, with our DFT code for the band gap and the permittivities, and pydefect 0.10.1 for the correction"}, "notes": ["Charges from +1 to −3 were calculated, in a supercell of 55 atoms whose images lie 9.5 Å apart. There, at one mean-value k-point, away from Γ, VASP relaxed 23 defect structures with PBEsol, and then, with r²SCAN, the best at each charge that the defect held. A relaxation stops, often at its first step in the second functional, once it is predicted to gain under 4 meV more in the first or 8 meV in the second, and that gain is counted. One that runs out of steps may have up to 50 meV left. The size correction (after Kumagai and Oba) uses a static permittivity of 10.4 to 11.9 by axis.", "Only its likeliest places were calculated, so a lower one may have been missed. Only the nearest neighbours are listed, so longer bonds may be left out."], "caution": "Some of these results are doubtful; see the notes after them.", "structure": {"cell": {"a": 3.86, "b": 11.578, "c": 5.509}, "sites": [["Ga", "1a", 0, 0, 0], ["Ga", "2g", 0, 0.3365, 0.0084], ["Ga", "2h", 0.5, 0.1632, 0.4969], ["P", "1c", 0.5, 0, 0.7516], ["P", "2g", 0, 0.1667, 0.2493], ["Se", "1b", 0, 0.5, 0.2591], ["Se", "2h", 0.5, 0.3412, 0.7306]], "relaxed_in": "r²SCAN", "starting_structure": "a calculated one, made by putting other elements into a structure from the Materials Project or the Crystallography Open Database and relaxing it with the learned potential PET-OMat"}, "values": {"host_band_gap_eV": 1.59, "stable_charges": [1, -1], "transition_levels": [{"charges": "+1/-1", "above_valence_band_eV": 0.88, "below_conduction_band_eV": 0.71}]}, "ground_state": {"method": "r²SCAN", "program": "our DFT code", "energy_above_hull_meV_per_atom": 6, "magnetic_order": "none"}, "notes_on_the_results": {"notes": ["VASP then ran HSE06 on three of the defect's structures and on the perfect cell, with the atoms held. Those are the states that were stable in r²SCAN or might become so, and the hybrid hasn't tested any other charge. The valence-band top is the perfect cell's highest level, moved by r²SCAN's step from its k-point to the true top, and the gap of 1.6 eV is HSE06's by our DFT code.", "As the Fermi level rises through the gap, the defect's charge goes from +1 to −1. (+1/−1) lies 0.88 eV above the valence-band top and 0.71 eV below the conduction-band bottom. It takes more than one electron at once (negative U), and there the charge 0 lies 0.16 eV higher.", "Counting from the valence-band top, the study from r²SCAN's energies, in the same gap, has (+1/−1) at 0.79 eV.", "At a charge of −1, it has 3 Ga at 2.27 to 2.43 Å and 1 Se at 2.28 Å, and one Se atom has moved 1.4 Å away from it. At a charge of +1, it has 2 Se at 2.19 to 2.37 Å and 1 Ga at 2.31 Å, and one Se atom has moved 0.7 Å away from it.", "Not every starting structure settled in the search for a distortion that traps a hole at a charge of −1, so a lower state at a charge of 0 may have been missed.", "The remaining notes are on the crystal's structure and ground state.", "At its size, the gap in r²SCAN is typically 20 to 40% too narrow, by our tests, and can be under half the real one."], "on_the_method": {"known_error": "This sort of defect wasn't checked systematically, but donors' levels deeper than 0.1 eV were 0.3 eV from measured ones on average, and anion vacancies' 0.5 eV."}}, "run_times": {"this_property": ["Our DFT code, r²SCAN single point (11 atoms, 32 k-points): 10 s on 4 vCPUs (AMD EPYC).", "Our DFT code, HSE06 single point with band energies (11 atoms, 64 k-points, bands at 4 k-points): 1.8 min on 16 vCPUs (AMD EPYC).", "Our DFT code, r²SCAN single point with band energies (11 atoms, 72 k-points, bands at 4 k-points): 13 s on 4 vCPUs (AMD EPYC).", "Our DFT code, r²SCAN DFPT Γ-point phonons, permittivity and Born charges with their ground state (11 atoms, 100 k-points, 384-point k-mesh for the density and further k-points of its own for the field's response): 87 s on 16 vCPUs (AMD EPYC).", "pydefect, finite-size charge corrections, 31 runs: 2 to 3 s each on 4 vCPUs (AMD EPYC), summing to 68 s.", "Its runs, timed or not, include those on the perfect crystal, and the semilocal search for the defect's structures."]}}